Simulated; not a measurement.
{"formula": "ZrFe4Zn", "space_group": "F-43m", "property": "relaxed structure and formation energy", "method": {"name": "r²SCAN", "program": "dft", "known_error": "On magnetic metals in our tests, it missed measured formation enthalpies by 0.08 eV per atom and volumes by 2% on average. Its competing phases and elements may have used any of our builds. Put on one zero, their energies agreed within 0.13 meV per atom in nine of ten, but about one magnetic run in fifty ended in another state."}, "notes": ["A learned potential took the relaxation's first steps, and DFT finished it. No distortion of lower symmetry was looked for, except any that an order of spins or orbitals brings, so the crystal may be unstable against one.", "The hull is built from a list of measured and predicted phases of these elements, in the same method. Most of those were relaxed by a learned potential and then loosely by DFT, which in a few left the potential's cell as it was.", "In our tests the cohesive energies of 22 transition metals missed by 0.4 eV per atom on average, and a compound carries its elements' errors in proportion.", "The states at the Fermi level are averaged over about 0.1 eV.", "The formation energy is relative to ω-Zr (lower in r²SCAN than its usual form), ferromagnetic bcc Fe and hcp Zn.", "Our list of phases has no other structure of this formula, so none was compared.", "r²SCAN puts the magnetic metals Cr, Fe and Co too low in energy beside many of their compounds, so one that has been made can seem unstable, most of all where that element is among its competing phases. In our tests, the formation energies of CoSb, Co₂P, Zr₂Co, HfCo₂, FeGe, FeSi and Cr₃Si lay about 0.1 to 0.2 eV per atom above measured ones, but those of Pt's alloys with Cr or Fe (CrPt₃, FePt, FePt₃ and Fe₃Pt) lay about as far below.", "r²SCAN can give a metal moments that are too large, or that the real one lacks, and can choose the wrong order."], "structure": {"cell": {"a": 6.912}, "sites": [["Zr", "4a", 0, 0, 0], ["Fe", "16e", 0.6254, 0.6254, 0.6254], ["Zn", "4c", 0.25, 0.25, 0.25]], "relaxed_in": "r²SCAN", "before_relaxation": {"source": "a calculated one from the Open Quantum Materials Database", "space_group": "F-43m", "cell": {"a": 6.822}, "sites": [["Zr", "4a", 0, 0, 0], ["Fe", "16e", 0.6237, 0.6237, 0.6237], ["Zn", "4c", 0.25, 0.25, 0.25]]}}, "values": {"formation_energy_eV_per_atom": -0.057, "energy_above_hull_meV_per_atom": 93, "cohesive_energy_eV_per_atom": 4.36, "band_gap_eV": 0.0, "states_at_fermi_level_per_eV_per_atom": 1.25, "unenhanced_sommerfeld_coefficient_mJ_per_K2_per_mol_of_atoms": 2.96, "density_g_per_cm3": 7.64, "volume_Å3_per_atom": 13.76, "magnetic_order": "ferrimagnetic", "kind_of_order_is_decided_in_this_method": true, "net_moment_μB_per_formula_unit": 8.36, "dimensions_of_bonding": 3, "is_polar": false, "nearest_neighbours_Å": {"Fe–Fe": 2.44, "Zr–Fe": 2.86, "Fe–Zn": 2.87}, "neighbours": {"Zr": "12 Fe at 2.86 Å and 4 Zn at 2.99 Å", "Fe": "6 Fe (3 at 2.44 and 3 at 2.45 Å), 3 Zr at 2.86 Å and 3 Zn at 2.87 Å [icosahedron]", "Zn": "12 Fe at 2.87 Å and 4 Zr at 2.99 Å"}, "lowest_mixture_of_other_formulas": [{"formula": "ZrFe5", "space_group": "F-43m", "share_of_atoms": 0.5, "formation_energy_eV_per_atom": -0.113, "structure_is_by_analogy": true}, {"formula": "ZrZn2", "space_group": "Fd-3m", "share_of_atoms": 0.25, "formation_energy_eV_per_atom": -0.374, "structure_is_from": "the Materials Project"}, {"formula": "Fe", "share_of_atoms": 0.25}], "energy_above_that_mixture_meV_per_atom": 93}, "notes_on_the_results": {"notes": ["The relaxed crystal is itself among the listed phases, one built by analogy with a form of ZrNi₄Zn."]}, "run_times": {"relaxation_and_ground_state": ["The learned potential PET-OMat, first guess at the structure, which DFT may not use (6 atoms): 7 s on 4 vCPUs (Intel Xeon).", "r²SCAN single point, 2 runs (6 atoms, spin-polarised): 11 s (5×5×5 k-mesh) and 17 s (8×8×8 k-mesh, light settings) on 4 vCPUs (AMD EPYC).", "r²SCAN relaxation (6 atoms, 8×8×8 k-mesh, spin-polarised, 6 steps): 16 s on 4 vCPUs (AMD EPYC).", "r²SCAN relaxation, 3 runs (spin-polarised): from 16 s (12 atoms, 256 k-points, 6 steps) to 34 s (6 atoms, 8×8×8 k-mesh, 11 steps) on 16 vCPUs (AMD EPYC), summing to 71 s.", "r²SCAN single point, 9 runs: from 5 s (6 atoms, 8×8×8 k-mesh, light settings) to 34 s (12 atoms, 256 k-points, spin-polarised, light settings) on 4 vCPUs (AMD EPYC), summing to 2.7 min.", "r²SCAN single point (12 atoms, 500 k-points, spin-polarised): 11 s on 16 vCPUs (AMD EPYC).", "r²SCAN single point with band energies (6 atoms, 10×10×10 k-mesh, bands at 108 k-points, spin-polarised): 23 s on 4 vCPUs (AMD EPYC).", "Together these used 38 vCPU-minutes."]}}